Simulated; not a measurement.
{"formula": "Mg2NiP", "space_group": "Amm2", "property": "plasma frequency and Fermi velocity", "method": {"name": "r²SCAN", "program": "The DFT code and BoltzTraP2 26.3.1", "known_error": "In our tests on 28 metals, its plasma frequencies missed the measured ones by 13% in the median and were mostly too high, most of all in the magnets Fe and FeSn, at 1.7 and 2.6 times the measured."}, "notes": ["BoltzTraP2 interpolated the bands from 528 irreducible k-points. The sums over the Fermi surface are at 300 K, without spin–orbit coupling. The plasma frequency is Drude's, unscreened. All electrons are taken to have one mean free path λ, which isn't calculated. Correlations that make electrons heavier are left out."], "structure": {"cell": {"a": 3.543, "b": 3.85, "c": 9.463}, "sites": [["Mg", "2a", 0, 0, 0], ["Mg", "2b", 0.5, 0, 0.2947], ["Ni", "2a", 0, 0, 0.7106], ["P", "2b", 0.5, 0, 0.5798]], "relaxed_in": "r²SCAN", "starting_structure": "a calculated one from the Alexandria database"}, "values": {"plasma_frequency_eV": 4.82, "rms_fermi_velocity_1e5_m_per_s": 5.98, "resistivity_times_mean_free_path_1e-16_ohm_m2": 13.7, "lowest_plasma_frequency_eV": 3.32, "highest_plasma_frequency_eV": 6.29, "resistivity_times_mean_free_path_along_best_axis_1e-16_ohm_m2": 8.72, "resistivity_times_mean_free_path_along_worst_axis_1e-16_ohm_m2": 23.2}, "ground_state": {"method": "r²SCAN", "program": "dft", "energy_above_hull_meV_per_atom": 125, "magnetic_order": "none"}, "notes_on_the_results": {"notes": ["The plasma frequency is 6.29 eV along a, 4.36 along c and 3.32 along b, with a root mean square of 4.82. On their own k-mesh, these sums have 0.40 states per eV and atom at the Fermi level.", "The resistivity times λ is 8.72 × 10⁻¹⁶ Ω m² along a, 16.5 along c and 23.2 along b, with a harmonic mean of 13.7."]}, "run_times": {"this_property": ["r²SCAN single point with band energies, 3 runs (4 atoms, 720 k-points): from 10 s (bands at 192 k-points) to 14 s (bands at 320 k-points) on 4 vCPUs (AMD EPYC), summing to 38 s.", "BoltzTraP2, band interpolation and Boltzmann transport, 2 runs (4 atoms, 3 bands): 9 s (192 irreducible k-points) and 10 s (528 irreducible k-points) on 4 vCPUs (AMD EPYC).", "Together these used 3.8 vCPU-minutes."]}}